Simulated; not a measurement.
{"material": "amorphous Si₅₂Al₄₈ oxide", "nominal_atomic_percent": {"Al": 17.39, "O": 63.77, "Si": 18.84}, "how_its_cells_were_made": "The learned potential PET-MAD-S 1.6 cooled 6 melts of about 101 atoms (starting temperature 3700 to 4500 K) at 81 to 99 K/ps, with its pressure corrected to DFT's, to 45% of their starting temperature, and then to 300 K in a few ps. VASP, in r²SCAN+rVV10 without spin, then relaxed each glass's atoms and volume at 0 K. Springs kept the hot anions from pairing. So fast a quench leaves more disorder than a real glass has, and the composition may really crystallise or unmix.", "cell": "Number 6 of 6. One cell's values scatter about the glass's.", "atoms_in_the_cell": {"Al": 18, "O": 65, "Si": 19}, "structure": {"method": "A learned potential's quench, last relaxed in r²SCAN+rVV10 by our DFT code.", "cubic_cell_side_angstrom": 11.041, "positions_angstrom": {"Al": [[10.46, 7.99, 2.77], [0.68, 5.44, 6.59], [6.88, 2.42, 9.74], [7.23, 8.54, 7.87], [7.47, 1.29, 1.06], [7.49, 8.1, 4.66], [9.26, 3.56, 10.51], [1.98, 9.19, 7.57], [2.86, 0.19, 0.01], [2.38, 9.32, 2.37], [10.37, 4.71, 1.75], [10.79, 7.0, 8.59], [6.89, 4.97, 8.43], [11.04, 10.55, 0.86], [2.82, 6.24, 7.93], [3.07, 5.57, 4.79], [0.5, 2.22, 10.73], [6.34, 10.19, 2.37]], "O": [[2.48, 10.82, 7.92], [6.7, 9.66, 4.42], [7.21, 0.6, 6.1], [10.89, 6.03, 2.88], [8.79, 9.03, 8.46], [1.09, 8.41, 3.33], [10.96, 3.76, 0.4], [7.95, 4.06, 9.47], [5.42, 0.52, 2.92], [3.05, 7.27, 4.59], [3.45, 2.42, 8.13], [8.09, 2.69, 4.84], [10.47, 9.96, 2.44], [5.79, 3.51, 8.69], [3.28, 8.0, 1.77], [2.37, 4.4, 3.67], [4.68, 0.05, 5.39], [2.49, 5.33, 6.4], [6.61, 6.8, 8.75], [3.03, 7.91, 7.97], [4.22, 10.52, 10.27], [9.78, 6.62, 9.89], [9.99, 6.23, 7.21], [3.02, 10.52, 3.41], [3.63, 2.06, 4.12], [3.95, 5.15, 8.62], [1.44, 9.04, 5.91], [9.39, 1.9, 6.85], [10.21, 9.8, 10.6], [7.93, 7.69, 6.36], [0.99, 1.93, 7.45], [6.09, 9.45, 6.97], [4.92, 7.25, 10.94], [1.09, 5.92, 8.3], [0.53, 6.66, 5.17], [7.49, 7.21, 0.12], [8.96, 5.11, 0.74], [11.02, 1.18, 0.89], [3.48, 1.4, 1.06], [7.56, 5.1, 6.85], [8.37, 1.98, 10.72], [6.36, 9.11, 9.59], [9.37, 0.28, 4.63], [8.03, 10.8, 2.38], [10.45, 2.62, 9.3], [3.82, 3.43, 10.52], [6.51, 10.85, 0.57], [6.37, 0.79, 9.2], [7.07, 4.53, 3.24], [10.98, 4.31, 5.48], [9.04, 8.66, 3.84], [6.0, 2.37, 0.35], [10.43, 0.11, 8.37], [4.42, 3.55, 2.07], [1.76, 10.12, 0.89], [9.72, 4.04, 3.28], [5.84, 8.61, 2.01], [6.41, 6.8, 4.37], [9.78, 7.59, 1.27], [5.14, 6.1, 2.21], [8.11, 2.37, 2.23], [9.04, 6.01, 4.79], [1.85, 1.31, 9.92], [0.33, 8.7, 8.48], [4.69, 4.7, 4.37]], "Si": [[9.18, 10.31, 3.38], [8.18, 3.38, 3.4], [10.12, 9.71, 9.02], [4.44, 2.62, 0.75], [4.16, 3.62, 8.95], [9.0, 6.69, 0.22], [4.76, 7.52, 1.52], [10.46, 5.31, 4.34], [8.53, 1.34, 5.59], [5.82, 10.65, 10.12], [6.12, 10.48, 5.76], [3.7, 3.52, 3.49], [4.14, 0.51, 3.91], [5.89, 5.57, 3.53], [2.26, 1.31, 8.26], [6.27, 7.57, 10.18], [10.52, 1.65, 7.96], [8.61, 6.18, 6.35], [1.59, 7.9, 4.83]]}}, "density": {"method": "The volume that VASP's r²SCAN+rVV10 gave after the learned potential's quench.", "known_error": "It was 4% from the measured density (root mean square) in 45 oxide glasses and dense films.", "g_per_cm3": 2.54}, "thermal_conductivity": {"method": "Calculated by the harmonic theory of Allen and Feldman, in r²SCAN+rVV10 without spin, by our plane-wave PAW DFT code. That relaxed the cell's atoms again at its volume, to 0.003 eV/Å, and found its force constants by perturbation theory, at 500 eV and Γ. They were interpolated to 4×4×4 wavevectors, with the long-ranged forces of the Born charges. A mode's diffusivity sums its couplings to the others by the heat flux, and we gave that sum's delta function a Gaussian's standard deviation of 1.5 meV, which is four spacings of the lower half of the modes. The modes have Bose–Einstein statistics, and the structure is frozen at every temperature. Anharmonicity, the long free paths of sound waves, any electrons' heat and a film's interfaces are left out.", "known_error": "It usually reads low, and it failed its check on films. For about 55 bulk oxide glasses at room temperature, it gave a median 0.8 of the measured value, and 0.65 to 1.1 for eight in ten. About a quarter of those were measured as diffusivities, which we multiplied by our own heat capacities. For 19 oxide and nitride films the median was 0.8 too, but that range was 0.5 to 1.6, and it predicted the changes between one laboratory's films no better than assuming none. In–Zn and In–Ga–Zn oxides read 0.45 to 0.75, and no oxide of Hf or Zr could be checked. Other temperatures are nearly unchecked, and the cold values can be much lower still, as Si₃N₄'s was at 100 K.", "at_300_k_w_per_m_k": 0.968, "along_x_y_and_z_at_300_k_w_per_m_k": [0.869, 1.07, 0.964], "by_temperature_w_per_m_k": {"100 K": 0.442, "150 K": 0.642, "200 K": 0.786, "250 K": 0.89, "300 K": 0.968, "400 K": 1.07, "500 K": 1.14, "600 K": 1.18}}, "dielectric_response": {"method": "Perturbation theory in r²SCAN+rVV10 by our DFT code, on a shifted 2×2×2 mesh, with the ions' part from the harmonic modes at Γ. One soft mode can dominate that part in a cell.", "known_error": "These weren't themselves checked against measurements. In 356 oxide cells both constants were a median 2% above those of a method in VASP, whose static constant erred by about 25% against measured oxides. That one was 1.6 to 1.8 times too high for five of nine films with much La or Zr, and only 0.4 to 0.6 of the four highest measured constants, those of Nb₂O₅, SrTa₂O₆, LaLuO₃ and a bismuth borate.", "electronic_dielectric_constant": 2.38, "static_dielectric_constant": 5.56, "mean_born_charges_e": {"Al": 2.69, "O": -1.67, "Si": 3.17}}, "run_times": ["r²SCAN+rVV10 relaxation, perturbation theory with a field and Allen–Feldman sums in our DFT code (102 atoms): 398 s on 16 vCPUs (AMD EPYC)."]}